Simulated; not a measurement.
{"formula": "C15H18O5", "space_group": "P2_1", "property": "band gap", "method": {"name": "HSE06, without phonons or spin–orbit coupling, but for the values that name the coupling", "program": "dft", "known_error": ""}, "notes": ["HSE06's band edges were sought on its k-mesh, at points where the ground state's bands lie at or near their edges, and where its own levels pointed to a narrower gap. So a place that symmetry doesn't fix is usually taken from those bands, and is only rough.", "Coordinates of k are in the reciprocal axes of the conventional cell."], "values": {"band_gap_eV": 3.67, "gap_type": "indirect, but nearly direct", "valence_top_at": "zone-boundary point k = (0.5, 0, 0)", "conduction_bottom_at": "Γ", "least_direct_gap_eV": 3.7, "least_direct_gap_at": "near k = (0.3, 0, −0.05)", "band_gap_with_spin_orbit_eV": 3.67}, "structure": {"cell": {"a": 5.61, "b": 10.47, "c": 11.104, "beta": 89.84}, "sites": [["C", "2a", 0.0477, 0, 0.2024], ["C", "2a", 0.0564, 0.2488, 0.3642], ["C", "2a", 0.0473, 0.9621, 0.6962], ["C", "2a", 0.0801, 0.8549, 0.218], ["C", "2a", 0.0976, 0.3808, 0.3686], ["C", "2a", 0.1265, 0.6961, 0.7065], ["C", "2a", 0.15, 0.5542, 0.7156], ["C", "2a", 0.1853, 0.8266, 0.3411], ["C", "2a", 0.2452, 0.8028, 0.1211], ["C", "2a", 0.2346, 0.9143, 0.766], ["C", "2a", 0.2694, 0.7812, 0.7693], ["C", "2a", 0.3695, 0.2056, 0.5038], ["C", "2a", 0.3894, 0.9928, 0.8351], ["C", "2a", 0.4014, 0.3052, 0.0955], ["C", "2a", 0.4337, 0.4407, 0.098], ["H", "2a", 0.0193, 0.0646, 0.695], ["H", "2a", 0.0872, 0.1025, 0.0576], ["H", "2a", 0.0735, 0.8605, 0.4147], ["H", "2a", 0.1376, 0.5125, 0.6257], ["H", "2a", 0.1706, 0.8203, 0.0322], ["H", "2a", 0.1882, 0.2895, 0.8742], ["H", "2a", 0.2182, 0.0449, 0.2256], ["H", "2a", 0.2416, 0.4189, 0.4224], ["H", "2a", 0.2104, 0.7238, 0.3517], ["H", "2a", 0.2678, 0.7001, 0.1338], ["H", "2a", 0.3211, 0.5274, 0.7543], ["H", "2a", 0.2975, 0.2628, 0.5776], ["H", "2a", 0.3592, 0.8727, 0.3488], ["H", "2a", 0.3134, 0.4956, 0.042], ["H", "2a", 0.4193, 0.8488, 0.1272], ["H", "2a", 0.3603, 0.0953, 0.8335], ["H", "2a", 0.4493, 0.1193, 0.5408], ["H", "2a", 0.5048, 0.2591, 0.4538], ["O", "2a", 0.0086, 0.529, 0.9192], ["O", "2a", 0.1464, 0.2917, 0.7891], ["O", "2a", 0.1851, 0.1618, 0.4259], ["O", "2a", 0.2531, 0.2476, 0.035], ["O", "2a", 0.4516, 0.7308, 0.8356]], "relaxed_in": "r²SCAN+rVV10", "starting_structure": "a measured one from the Crystallography Open Database"}, "ground_state": {"method": "r²SCAN+rVV10", "program": "dft", "energy_above_hull_meV_per_atom": 180, "band_gap_eV": 2.91, "magnetic_order": "none"}, "notes_on_the_results": {"notes": ["Spin–orbit coupling doesn't change the gap in r²SCAN on this structure, and so is taken not to change HSE06's.", "The remaining notes are on the crystal's structure and ground state.", "Its volume ends 7% smaller than in the measured structure from which it began. The calculation leaves out thermal and zero-point expansion."]}, "run_times": {"this_property": ["HSE06 single point with band energies (76 atoms, 16 k-points, bands at 6 k-points): 44 s on 32 vCPUs (AMD EPYC).", "r²SCAN single point, 2 runs (76 atoms): 10 s (16 k-points) and 21 s (72 k-points) on 16 vCPUs (AMD EPYC).", "r²SCAN single point with band energies, 3 runs (76 atoms, 16 k-points): from 16 s (bands at 10 k-points) to 49 s (bands at 67 k-points) on 16 vCPUs, summing to 90 s.", "r²SCAN+SOC single point with band energies (76 atoms, 16 k-points, with a search for the band edges over many further k-points): 2.6 min on 16 vCPUs (AMD EPYC).", "Together these used 97 vCPU-minutes.", "Of these, the runs added for a study of the band edges with spin–orbit coupling (methods run: r²SCAN, r²SCAN+SOC) used 74 vCPU-minutes.", "A calculation may also rest on runs that weren't added for it."]}}